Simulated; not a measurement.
{"formula": "SrZnHf2N4", "space_group": "Cmcm", "property": "Seebeck coefficient against doping and temperature", "of": {"carriers": "electrons"}, "method": {"name": "Boltzmann equation at a constant relaxation time, on r²SCAN's bands with spin–orbit coupling", "program": "The DFT code and BoltzTraP2 26.3.1", "known_error": "In our tests on 18 doped crystals with gaps under 1 eV in r²SCAN, it missed 76 measured coefficients by 24 μV/K in the median, and nine in ten by under 100. Our checks add no k-points between the lines that a note describes, so a value can occasionally be off by several times what they show, above all where many bands cross near an edge, as in a supercell."}, "notes": ["Each mass is that of one parabolic band with as many electrons and the same conductivity or Seebeck coefficient. Those are of the electrons alone, and count the undoped crystal's own among them.", "The values without an axis are for grains of all orientations side by side.", "While one sign of carrier conducts, the coefficient depends on how the relaxation time changes with energy, and not on its length. The second set of values has scattering in proportion to the density of states, which in doped crystals missed measurements by more, nearly always falling short, and sometimes had the wrong sign.", "The highest power factor is sought among the dopings of 10¹⁷ to 10²¹ per cm³ that give the coefficient the carriers' own sign, and leave the Fermi level within 0.5 eV of the gap.", "Doping only moves the Fermi level in the static crystal's bands, which is crude at 10²¹ per cm³. Phonon drag and polarons are left out, and whether the crystal can be so doped or so heated isn't calculated."], "caution": "Some of these results are doubtful; see the notes after them.", "values": {"net_doping_per_cm3": [1e+18, 1e+19, 1e+20, 1e+21], "seebeck_coefficient_microvolt_per_K": {"300 K": [-447, -253, -92, -24], "600 K": [-537, -341, -158, -47], "900 K": [-549, -394, -205, -69]}, "seebeck_coefficient_with_scattering_by_density_of_states_microvolt_per_K": {"300 K": [-403, -212, -64, -7], "600 K": [-490, -294, -116, -15], "900 K": [-523, -342, -155, -27]}, "seebeck_coefficient_by_axis_microvolt_per_K": {"a": {"300 K": [-447, -253, -92, -28], "600 K": [-538, -342, -159, -55], "900 K": [-563, -397, -210, -79]}, "b": {"300 K": [-450, -256, -93, -20], "600 K": [-539, -342, -158, -36], "900 K": [-561, -391, -201, -50]}, "c": {"300 K": [-444, -250, -90, 0], "600 K": [-531, -334, -150, -8], "900 K": [-455, -377, -186, -18]}}, "conductivity_over_relaxation_time_1e18_per_ohm_m_s": {"300 K": [0.05, 0.5, 5.0, 42], "600 K": [0.05, 0.49, 4.9, 41], "900 K": [0.053, 0.48, 4.7, 40]}, "conductivity_over_relaxation_time_by_axis_1e18_per_ohm_m_s": {"a": {"300 K": [0.098, 0.98, 9.7, 89], "600 K": [0.097, 0.97, 9.5, 88], "900 K": [0.1, 0.95, 9.4, 87]}, "b": {"300 K": [0.033, 0.33, 3.3, 26], "600 K": [0.033, 0.33, 3.3, 25], "900 K": [0.035, 0.32, 3.1, 24]}, "c": {"300 K": [0.02, 0.2, 1.9, 10], "600 K": [0.019, 0.19, 1.8, 9.6], "900 K": [0.021, 0.18, 1.7, 8.9]}}, "undoped_seebeck_coefficient_microvolt_per_K": {"600 K": -385, "900 K": -310}, "undoped_seebeck_coefficient_with_scattering_by_density_of_states_microvolt_per_K": {"600 K": -644, "900 K": -527}, "undoped_seebeck_coefficient_by_axis_microvolt_per_K": {"a": {"600 K": -522, "900 K": -410}, "b": {"600 K": -575, "900 K": -441}, "c": {"600 K": 195, "900 K": null}}, "undoped_conductivity_over_relaxation_time_1e18_per_ohm_m_s": {"600 K": 0.00037, "900 K": 0.019}, "undoped_conductivity_over_relaxation_time_by_axis_1e18_per_ohm_m_s": {"a": {"600 K": 0.00065, "900 K": 0.034}, "b": {"600 K": 0.00022, "900 K": 0.011}, "c": {"600 K": 0.00023, "900 K": 0.011}}, "undoped_carriers_of_each_sign_per_cm3": {"600 K": 5300000000000000.0, "900 K": 2.9e+17}, "fermi_level_above_the_conduction_band_bottom_eV": {"300 K": [-0.07, 0.0, 0.11, 0.46], "600 K": [-0.19, -0.07, 0.09, 0.45], "900 K": [-0.33, -0.16, 0.05, 0.44]}, "conductivity_mass_in_electron_masses": {"300 K": [0.56, 0.56, 0.57, 0.68], "600 K": [0.57, 0.57, 0.58, 0.69], "900 K": [0.58, 0.58, 0.59, 0.71]}, "seebeck_mass_in_electron_masses": {"300 K": [0.7, 0.7, 0.7, 0.81], "600 K": [0.7, 0.7, 0.71, 0.79], "900 K": [0.71, 0.71, 0.72, 0.79]}, "highest_power_factor_over_relaxation_time_1e10_W_per_m_K2_s": {"300 K": 4.4, "600 K": 12, "900 K": 23}, "doping_at_that_power_factor_per_cm3": {"300 K": 5e+19, "600 K": 1e+20, "900 K": 3e+20}, "seebeck_coefficient_at_that_power_factor_microvolt_per_K": {"300 K": -133, "600 K": -132, "900 K": -132}, "gap_of_these_bands_eV": 0.99}, "structure": {"cell": {"a": 3.307, "b": 11.067, "c": 11.354}, "sites": [["Sr", "4c", 0, 0.1017, 0.25], ["Zn", "4c", 0, 0.834, 0.25], ["Hf", "8f", 0, 0.3661, 0.0506], ["N", "4a", 0, 0, 0], ["N", "4c", 0, 0.4301, 0.25], ["N", "8f", 0, 0.2585, 0.6022]], "relaxed_in": "r²SCAN", "starting_structure": "a calculated one from the Alexandria database"}, "ground_state": {"method": "r²SCAN", "program": "dft", "energy_above_hull_meV_per_atom": 0, "magnetic_order": "none"}, "notes_on_the_results": {"notes": ["The undoped crystal's own electrons and holes change the coefficient by 10 μV/K or more up to 10¹⁸ per cm³ at 900 K, and the second set's often at heavier doping and lower temperature too. Those values hang on the gap, and on giving electrons and holes the same relaxation time. r²SCAN usually makes a gap too narrow. HSE06 gives these bands a gap of 1.57 eV.", "The bands have a gap of 0.99 eV, against a gap of 0.99 eV without spin–orbit coupling.", "Within 0.3 eV of their bottom, the conduction bands have minima at the zone-boundary point k = (0, 1, 0) (one valley). Here k is in the reciprocal axes of the conventional cell. Valleys with a barrier of under 15 meV between them count as one. Where two bands cross, the interpolation can make the crossing look like a valley.", "The sums count the calculated bands' states within 1.2 eV of the band edges, with BoltzTraP2's limit on the Fermi function's argument (fd._FD_XMAX) set to 60. For the second set, our script finds the mean squared velocity at each energy in bins of 0.005 meV, on up to eight randomly shifted k-meshes.", "BoltzTraP2 interpolated the bands from 751 k-points that symmetry leaves distinct, and misses further points near the edges by about 1 meV. The crystal's lattice planes lie up to 11.4 Å apart, so each k-point near a band edge was put on a line of 16 across the zone, at right angles to those planes. As a check, the sums were repeated with lines of half as many, and with a Fourier series that is smoother from one line to the next, each time with other random shifts. That changes the given tables of Seebeck coefficients and conductivities by 4% or less, with a coefficient's size taken as at least 86 μV/K and at most 500. Any that it changes by over 5%, or doesn't give, is null, as is an axis's coefficient wherever its conductivity is. So is any mass or power factor that rests on one, or itself changes by over 10%, or whose best doping isn't settled.", "The undoped values hang on the gap, and the coefficient above all on the assumption that electrons and holes have the same relaxation time. At 600 K they hold only for a perfect crystal, since a real one's defects can outnumber so few carriers. At 300 K so few carriers cross the gap that they aren't given.", "The remaining notes are on the crystal's structure and ground state.", "At its size, the gap in r²SCAN is typically 20 to 40% too narrow, by our tests, and can be under half the real one."]}, "run_times": {"this_property": ["r²SCAN+SOC single point with band energies, 3 runs (16 atoms, 96 k-points): from 27 s (bands at 50 k-points) to 81 s (bands at 103 k-points) on 16 vCPUs, summing to 2.6 min.", "r²SCAN+SOC single point with band energies, 3 runs (16 atoms, 96 k-points): from 1.7 min (bands at 184 k-points) to 3.6 min (bands at 183 k-points) on 16 vCPUs (Intel Xeon), summing to 8.1 min.", "BoltzTraP2, band interpolation and Boltzmann transport, 3 runs (16 atoms, 10 bands): from 12 s (404 irreducible k-points) to 20 s (751 irreducible k-points) on 4 vCPUs (AMD EPYC), summing to 52 s.", "BoltzTraP2, band interpolation and search for valleys (16 atoms, 10 bands, 206 irreducible k-points): 3 s on 4 vCPUs (Intel Xeon).", "Together these used 2.9 vCPU-hours."]}}